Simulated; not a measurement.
{"material": "amorphous SiO₂/largely crystalline HfO₂ with an oxide layer of 75% Ti and 25% Y", "family": "dipole layers between amorphous silica and largely crystalline hafnia", "design": {"dopant": "Ti", "codopant": "Y", "share": 25}, "added_cations_1e14_per_cm2": {"Ti": 5.44, "Y": 1.81}, "method": "Learned potentials made this structure. NEP89 quenched the two films, and PET-MAD relaxed them, and then, with every mass set to 25 u, melted the middle of the stack at 5000 K, held it at 3200 K for 4.5 ps, cooled it to 1400 K in 9 ps and then to 100 K, and relaxed it. r²SCAN at 500 eV (PAW, Γ point, dipole correction) then relaxed it for up to 12 steps, towards 0.12 eV/Å. Atoms tagged 0 stayed where the potentials put them, and those tagged 2 moved as one body. The undoped stacks' and crystalline oxides' values were calculated beforehand in the DFT code, with the same PAW files. A threshold shift is the vacuum step of a blank, which is the same stack with a layer of HfO₂, less this stack's.", "check_against_measurements": "This method missed its check: for six elements, differences between mean shifts were 0.32 V off, where 0.25 was allowed and predicting no change gives 0.44. That supports a large change's direction, and not its size. The other quantities are unchecked. Measured with Ti alone, in other stacks: about +0.25 V for 1 nm of its oxide (Maeng et al., Applied Physics Letters 96, 082905, 2010). Measured with Y alone, in other stacks: −0.14 V for 0.1 nm of its oxide, and −0.22 V for 0.7 nm (Zheng et al., IEEE Transactions on Electron Devices, 2022).", "limits": "There is no silicon channel, gate metal or fixed charge, and the layer was put at the interface by hand. The potentials have no explicit long-range electrostatics. PET-MAD's energies favour large dipoles more than r²SCAN's do, so it probably exaggerates differences between layers. The slab's free faces can set its gap. The melt's height is fixed by an assumed volume for each oxide, which the added thickness mostly repeats.", "note": "This is one small glass. Its step scatters from glass to glass by 0.6 to 1.2 V, depending on the layer, so only the mean of many is a prediction. A state's shares are as the DFT code divides it among the atoms, and another division would give other shares.", "zero_of_the_shifts": "The blank only adds HfO₂ to HfO₂, which should shift nothing, yet its vacuum step lies 0.26 ± 0.05 V from that of the stack with no layer, for an unknown cause. So the zero of these shifts is unsure by about that much, and those from the blank were mostly more negative than the measured ones. This layer's mean shift is negative from the blank and positive from the stack with no layer, so the calculation doesn't show which way it moves a threshold.", "threshold_shift_of_all_cells_V": {"mean": -0.105, "standard_error": 0.063, "cells": 127, "mean_from_the_stack_with_no_layer": 0.158}, "r2SCAN": {"vacuum_step_hafnia_less_silica_eV": -2.539, "slab_gap_eV": 2.219, "highest_filled_state_shares": {"Si": 0.04, "O": 0.96, "Hf": 0.0, "Ti": 0.0, "Y": 0.0}, "lowest_empty_state_shares": {"Si": 0.0, "O": 0.2, "Hf": 0.05, "Ti": 0.76, "Y": 0.0}, "threshold_shift_V": 0.397, "largest_force_left_eV_per_angstrom": 0.101, "dopants": {"Ti": {"effective_coordination_number": 4.73, "oxygen_bond_angstrom": 1.888, "share_of_its_oxygens_on_Si": 0.36, "share_of_its_oxygens_on_Hf": 0.68}, "Y": {"effective_coordination_number": 5.43, "oxygen_bond_angstrom": 2.268, "share_of_its_oxygens_on_Si": 0.36, "share_of_its_oxygens_on_Hf": 0.55}}, "Si_O_Si_bridges": 42, "oxygens_on_one_Si": 14, "O_O_bonds": 0}, "structure_from_the_learned_potentials": {"cell_angstrom": [10.5, 10.5, 29.0], "elements": "Si Si O O O Si O Si Si O O Si O O Si O O O O O O Si O O Si Si Si Si O O O Si O O O O Si O Si O O O O O Si O O O Si O O Si O Si O O Si O O O Si O Si O O O O O Si O Si O Hf O Hf O O O O O O O O O Hf Hf Hf Hf O O O O O O O Hf Hf Hf O O O O O Hf Hf O O O O Hf O Hf O O O Hf O Hf Hf O Hf O O Hf O O O O Hf Hf Hf O Hf O O O O O Hf O Hf O O O O Ti O O Ti O O Ti Ti O Y O O O Ti O Y O O Ti O O O", "tags": "11010011101110000100101101000010011000100000001101111100010111110011101111111111112121212122211211222122222122221212212212121221212111212111122211111111111111111111111", "positions_angstrom": [[0.513, 6.084, 10.618], [5.729, 7.525, 9.518], [6.332, 1.3, 5.226], [5.103, 4.303, 13.329], [5.314, 8.679, 8.434], [4.929, 1.329, 6.08], [6.13, 10.366, 11.949], [7.515, 3.034, 10.234], [0.348, 2.566, 13.329], [9.841, 3.925, 6.954], [6.622, 1.683, 9.991], [8.227, 6.33, 16.68], [10.186, 4.71, 10.707], [1.359, 10.039, 5.473], [8.41, 9.022, 7.421], [3.289, 8.158, 5.653], [5.456, 6.79, 6.45], [6.563, 3.997, 11.143], [3.045, 9.826, 7.666], [9.927, 9.384, 6.992], [4.414, 6.849, 10.079], [8.284, 3.799, 7.415], [1.439, 1.991, 14.332], [9.308, 2.351, 16.398], [10.483, 0.13, 6.118], [0.319, 5.74, 13.464], [7.74, 1.018, 6.001], [6.879, 6.454, 7.144], [4.402, 2.863, 6.16], [0.426, 1.409, 6.988], [7.368, 2.678, 18.116], [3.821, 6.833, 6.432], [3.861, 0.31, 5.39], [4.76, 2.194, 11.729], [1.099, 6.312, 12.145], [8.003, 7.577, 6.816], [0.567, 2.962, 7.38], [3.082, 6.84, 7.911], [10.404, 3.118, 10.489], [7.867, 2.301, 6.987], [8.279, 9.181, 9.013], [9.19, 0.723, 5.247], [6.716, 6.516, 8.763], [3.444, 5.372, 5.806], [4.472, 10.071, 8.439], [1.948, 3.514, 6.805], [0.415, 9.04, 14.294], [4.435, 0.125, 9.975], [2.856, 9.693, 6.036], [1.812, 5.877, 9.722], [8.931, 2.472, 10.792], [3.408, 5.739, 9.28], [6.892, 7.922, 10.671], [9.595, 8.109, 14.287], [8.104, 3.951, 9.007], [0.556, 2.949, 8.998], [3.469, 4.04, 6.756], [9.514, 1.618, 13.802], [7.447, 10.14, 6.783], [4.115, 6.738, 14.816], [4.987, 3.831, 11.634], [9.198, 10.033, 16.491], [5.504, 3.354, 14.691], [0.74, 2.472, 11.738], [3.98, 4.497, 8.261], [5.157, 0.792, 7.614], [3.89, 4.591, 10.787], [8.728, 8.999, 11.717], [5.471, 0.97, 10.92], [7.414, 4.981, 6.719], [8.588, 8.246, 10.31], [9.84, 7.2, 10.149], [9.221, 3.694, 18.038], [4.122, 8.141, 18.429], [7.514, 1.31, 19.642], [6.016, 7.979, 20.013], [9.264, 7.922, 20.135], [9.366, 0.246, 19.84], [0.648, 10.49, 18.016], [0.316, 7.809, 18.144], [3.916, 2.83, 18.15], [9.257, 2.692, 19.965], [2.324, 9.633, 23.765], [8.03, 7.616, 17.823], [2.321, 2.949, 22.24], [4.608, 0.194, 15.684], [5.821, 8.198, 22.245], [9.429, 9.314, 18.45], [4.072, 6.794, 21.759], [5.763, 2.748, 20.043], [9.323, 9.629, 23.77], [7.571, 9.316, 21.952], [2.321, 1.573, 23.712], [2.326, 5.299, 20.08], [4.209, 0.116, 17.992], [4.074, 0.284, 23.337], [2.468, 9.332, 18.1], [7.493, 9.089, 16.066], [2.322, 6.823, 23.715], [0.572, 9.316, 21.949], [0.575, 6.795, 21.758], [1.235, 5.42, 17.89], [0.572, 4.066, 21.947], [5.822, 2.95, 22.24], [7.573, 0.282, 23.338], [2.32, 4.381, 23.766], [7.57, 6.796, 21.759], [0.729, 2.934, 18.232], [4.071, 1.545, 21.756], [7.572, 5.533, 23.338], [0.574, 1.544, 21.754], [9.322, 2.949, 22.239], [9.379, 5.363, 19.494], [5.823, 4.378, 23.769], [5.722, 0.204, 19.968], [4.072, 5.533, 23.34], [7.573, 1.545, 21.755], [7.646, 6.514, 19.638], [0.573, 5.532, 23.337], [9.322, 6.82, 23.712], [0.635, 1.395, 19.614], [4.072, 4.067, 21.951], [5.626, 9.102, 16.688], [9.322, 8.199, 22.243], [7.056, 6.79, 15.625], [4.075, 9.319, 21.948], [9.322, 1.569, 23.708], [2.567, 10.184, 16.128], [2.323, 8.199, 22.242], [4.045, 1.421, 19.635], [0.573, 0.284, 23.336], [6.154, 7.372, 13.15], [4.039, 6.59, 19.667], [7.414, 5.255, 17.783], [5.821, 9.627, 23.774], [2.346, 2.718, 20.134], [9.323, 4.379, 23.767], [5.863, 5.435, 19.756], [5.668, 4.063, 18.226], [2.165, 7.743, 16.624], [0.612, 6.52, 19.695], [5.823, 1.567, 23.707], [7.573, 4.067, 21.95], [5.819, 6.818, 23.714], [6.87, 0.45, 15.412], [5.63, 9.348, 18.65], [3.919, 5.236, 18.157], [10.488, 4.169, 13.56], [5.62, 6.134, 14.452], [9.439, 7.526, 15.851], [7.42, 10.052, 18.32], [2.424, 4.055, 18.674], [6.99, 8.849, 12.479], [9.507, 5.288, 16.635], [0.555, 0.593, 15.7], [5.516, 4.469, 15.875], [2.372, 0.198, 19.75], [4.625, 2.076, 15.019], [0.75, 6.614, 16.585], [7.092, 3.023, 14.435], [2.615, 8.312, 14.562], [2.233, 7.887, 20.034], [4.279, 9.607, 14.179], [8.189, 1.778, 15.077], [9.498, 6.722, 13.438], [8.159, 8.924, 14.113], [1.183, 6.235, 14.763]]}, "structure_after_r2SCAN": {"cell_angstrom": [10.5, 10.5, 29.0], "elements": "Si Si O O O Si O Si Si O O Si O O Si O O O O O O Si O O Si Si Si Si O O O Si O O O O Si O Si O O O O O Si O O O Si O O Si O Si O O Si O O O Si O Si O O O O O Si O Si O Hf O Hf O O O O O O O O O Hf Hf Hf Hf O O O O O O O Hf Hf Hf O O O O O Hf Hf O O O O Hf O Hf O O O Hf O Hf Hf O Hf O O Hf O O O O Hf Hf Hf O Hf O O O O O Hf O Hf O O O O Ti O O Ti O O Ti Ti O Y O O O Ti O Y O O Ti O O O", "tags": "11010011101110000100101101000010011000100000001101111100010111110011101111111111112121212122211211222122222122221212212212121221212111212111122211111111111111111111111", "positions_angstrom": [[0.463, 6.154, 10.556], [5.723, 7.522, 9.504], [6.332, 1.3, 5.226], [4.938, 4.562, 13.209], [5.314, 8.679, 8.434], [4.929, 1.329, 6.08], [6.035, 10.548, 11.91], [7.46, 3.1, 10.233], [0.141, 2.904, 13.322], [9.841, 3.925, 6.954], [6.534, 1.788, 9.949], [7.885, 6.783, 16.549], [10.111, 4.798, 10.592], [1.359, 10.039, 5.473], [8.41, 9.022, 7.421], [3.289, 8.158, 5.653], [5.456, 6.79, 6.45], [6.498, 4.09, 11.115], [3.045, 9.826, 7.666], [9.927, 9.384, 6.992], [4.407, 6.874, 10.078], [8.284, 3.799, 7.415], [1.21, 2.43, 14.398], [8.982, 2.749, 16.357], [10.483, 0.13, 6.118], [0.066, 6.034, 13.403], [7.74, 1.018, 6.001], [6.879, 6.454, 7.144], [4.402, 2.863, 6.16], [0.426, 1.409, 6.988], [6.988, 3.167, 17.973], [3.821, 6.833, 6.432], [3.861, 0.31, 5.39], [4.658, 2.328, 11.682], [0.939, 6.46, 12.103], [8.003, 7.577, 6.816], [0.567, 2.962, 7.38], [3.082, 6.84, 7.911], [10.339, 3.202, 10.451], [7.867, 2.301, 6.987], [8.279, 9.181, 9.013], [9.19, 0.723, 5.247], [6.716, 6.516, 8.763], [3.444, 5.372, 5.806], [4.472, 10.071, 8.439], [1.948, 3.514, 6.805], [0.145, 9.387, 14.153], [4.368, 0.18, 9.954], [2.856, 9.693, 6.036], [1.788, 5.948, 9.719], [8.872, 2.541, 10.817], [3.388, 5.755, 9.274], [6.879, 7.955, 10.651], [9.326, 8.459, 14.115], [8.104, 3.951, 9.007], [0.556, 2.949, 8.998], [3.469, 4.04, 6.756], [9.322, 1.928, 13.783], [7.447, 10.14, 6.783], [3.798, 7.054, 14.663], [4.908, 3.96, 11.571], [8.831, 10.491, 16.303], [5.292, 3.702, 14.618], [0.653, 2.698, 11.783], [3.98, 4.497, 8.261], [5.157, 0.792, 7.614], [3.794, 4.668, 10.712], [8.669, 9.137, 11.679], [5.359, 1.109, 10.858], [7.414, 4.981, 6.719], [8.569, 8.299, 10.318], [9.804, 7.274, 10.12], [8.855, 4.154, 17.892], [3.778, 8.646, 18.325], [7.153, 1.81, 19.498], [5.68, 8.515, 19.876], [8.89, 8.463, 19.982], [9.011, 0.775, 19.686], [0.293, 10.948, 17.876], [-0.095, 8.279, 17.982], [3.55, 3.334, 17.998], [8.881, 3.216, 19.821], [1.952, 10.175, 23.606], [7.689, 8.102, 17.66], [1.95, 3.491, 22.081], [4.283, 0.581, 15.545], [5.45, 8.74, 22.087], [9.061, 9.821, 18.304], [3.7, 7.337, 21.601], [5.388, 3.28, 19.893], [8.952, 10.171, 23.611], [7.2, 9.859, 21.794], [1.95, 2.115, 23.553], [1.966, 5.812, 19.947], [3.872, 0.609, 17.856], [3.702, 0.826, 23.178], [2.127, 9.799, 17.99], [7.149, 9.498, 15.893], [1.951, 7.365, 23.556], [0.201, 9.858, 21.791], [0.204, 7.338, 21.6], [0.861, 5.906, 17.783], [0.2, 4.608, 21.788], [5.451, 3.492, 22.081], [7.202, 0.824, 23.179], [1.948, 4.924, 23.608], [7.199, 7.339, 21.6], [0.376, 3.433, 18.116], [3.7, 2.088, 21.597], [7.201, 6.075, 23.18], [0.203, 2.087, 21.595], [8.951, 3.491, 22.081], [9.004, 5.889, 19.377], [5.452, 4.92, 23.61], [5.365, 0.729, 19.843], [3.7, 6.075, 23.182], [7.202, 2.087, 21.596], [7.284, 7.031, 19.49], [0.202, 6.074, 23.179], [8.951, 7.362, 23.554], [0.281, 1.892, 19.461], [3.701, 4.609, 21.793], [5.299, 9.525, 16.586], [8.951, 8.741, 22.085], [6.721, 7.217, 15.484], [3.704, 9.861, 21.79], [8.951, 2.111, 23.55], [2.27, 10.564, 15.999], [1.952, 8.741, 22.084], [3.691, 1.934, 19.48], [0.202, 0.826, 23.177], [5.878, 7.646, 13.02], [3.671, 7.072, 19.518], [7.056, 5.751, 17.666], [5.45, 10.169, 23.615], [1.993, 3.235, 19.987], [8.952, 4.922, 23.608], [5.489, 5.967, 19.608], [5.306, 4.564, 18.09], [1.829, 8.18, 16.516], [0.233, 7.018, 19.545], [5.452, 2.109, 23.548], [7.202, 4.609, 21.791], [5.448, 7.36, 23.556], [6.525, 0.817, 15.241], [5.288, 9.855, 18.522], [3.552, 5.742, 18.004], [10.182, 4.478, 13.504], [5.323, 6.472, 14.318], [9.122, 7.94, 15.698], [7.072, 10.566, 18.19], [2.059, 4.554, 18.528], [6.858, 9.025, 12.341], [9.152, 5.732, 16.52], [0.274, 0.925, 15.565], [5.253, 4.855, 15.767], [2.019, 0.718, 19.602], [4.356, 2.472, 14.939], [0.393, 7.086, 16.466], [6.884, 3.366, 14.431], [2.343, 8.667, 14.423], [1.84, 8.416, 19.851], [3.972, 9.981, 14.051], [7.947, 2.071, 15.03], [9.263, 7.033, 13.324], [7.884, 9.263, 13.97], [0.89, 6.577, 14.703]]}, "run_times": ["melt and quench of 2 cells with the learned potential PET-MAD, 64 runs (167 atoms): 3,027 to 7,310 s each on 4 vCPUs (AMD EPYC, Intel Xeon).", "r²SCAN relaxation, 128 runs (167 atoms): 113 to 884 s each on 16 vCPUs (AMD EPYC, Intel Xeon).", "HSE06 single point, 4 runs (167 atoms): 478 to 940 s each on 16 vCPUs (AMD EPYC, Intel Xeon)."]}